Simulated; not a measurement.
{"subject": "Diffusion of one W adatom on Ru(0001) with Ni in a quarter of its top layer", "series": ["Adatoms on Ru(0001) with Ni in a quarter of its top layer, in which the adatom changes", "W adatoms on Ru(0001), with a solute in a quarter of its top layer, in which the solute changes"], "substrate": "The cell has Ni₄Ru₆₀ and one adatom, in 10.79 × 10.79 Å at 60°, and is 21.9 Å high. It was cut from the hcp crystal (a = 2.697 Å in r²SCAN+rVV10, and r²SCAN+rVV10's c/a of 1.577), with close-packed rows along x, and its lowest 32 atoms are held. The added element's arrangement is a chosen model, p(2×2), and wasn't compared with others, such as mixed, clustered or misfitted ones. The clean slab was relaxed in each semilocal method, also from one random shake, which found nothing lower by over 0.02 eV. No other reconstruction was tried, whatever the real face does.", "method": {"r²SCAN+rVV10": "Plane-wave PAW in the DFT code, with a cutoff of 510 eV (the middle of a smooth one), 3 × 3 k-points centred on Γ, Gaussian smearing of 0.15 eV extrapolated to zero, and a dipole correction. Sites and saddles were run without spin, unless a test of each found a lower magnetic state. Each site and saddle is converged to 0.03 eV/Å on DFT's own forces, and each saddle's DFT curvature along its path is negative or nearly zero, unless a doubt says otherwise. Forces had an SCF tolerance of 1e-6 eV an atom, which is looser than the default. Each energy had the default, and the program's search for lower electronic states.", "PBEsol": "Converged in the same way at its own lattice constant (-0.2%), with a cutoff of 420 eV. Its points began at r²SCAN+rVV10's, and it had no search of its own for other sites or paths.", "RPBE": "Converged in the same way at its own lattice constant (+1.4%), with a cutoff of 420 eV. Its points began at r²SCAN+rVV10's, and it had no search of its own for other sites or paths.", "search": "The learned potential PET-OMat-S v1.0.0 and then PET-OMAD-S v1.0.0, corrected to this case's 15 r²SCAN+rVV10 points, proposed the structures. From 9 unlike places it found 4 sites and traced 3 paths between sites, and 1 exchange with one surface atom, of which DFT followed the lowest if it came within about 0.6 eV of the hops. Every energy here is DFT's, but which sites a saddle joins, and the stability of each point in other directions, rest on that corrected potential. An exchange that DFT didn't follow can still end far below the adatom's lowest site.", "left_out": "The energies have no zero-point or thermal part, and no spin–orbit coupling. The cell is neutral, and the surface has no defects but those named."}, "known_errors": ["No measurement on a strained, capped, alloyed or partly covered metal was compared. Against 87 measured barriers on flat faces, mostly of metals, r²SCAN+rVV10's median error is 26% (0.08 eV), more often too high than too low, which misses our mark of 20%. Between cases that share an adatom or a substrate and differ by over 0.1 eV, it has the right order in 169 of 186 pairs, with a mean error of 47% of the mean difference. The measurements have errors too, and those of different laboratories sometimes differ severalfold. On the 67 that all three have, the median errors are 25% in r²SCAN+rVV10, 26% in PBEsol and 19% in RPBE.", "Against 26 measured adsorption energies of metal atoms, nearly all on metals, r²SCAN+rVV10's median error is 26% (0.53 eV; always guessing the measured median gives 15%), and it binds too strongly in 21. That misses our mark of 10%.", "A harder search from other starts, begun on another potential, was made for 24 random cases of this sort. It changed none of 31 barriers by over 0.03 eV, and 2 more had a value in only one of the searches. Rearranged structures are only met by chance, and it met one over 0.1 eV below the usual search's lowest in 1 of those cases. In one its lowest site was 1.6 eV (20%) higher.", "In 15 random cases on flat metals, two more layers with a finer k-mesh and more vacuum changed barriers by a mean of 0.01 eV (2% of their mean size) and at most 0.03 eV, and adsorption energies by a mean of 0.04 eV (1% or less of their mean size) and at most 0.14 eV. In 1 case the larger cell gave no barrier. In one more the two cells' lowest sites were unlike structures, 2.8 eV apart.", "In 11 random cases on flat metals, a wider cell changed barriers by a mean of 0.01 eV (3% of their mean size) and at most 0.07 eV, and adsorption energies by a mean of 0.04 eV (1% of their mean size) and at most 0.11 eV. In one more the two cells' lowest sites were unlike structures, 1.1 eV apart."], "meanings": "An adsorption energy is from the clean slab and the free atom, and is negative where the atom binds. A barrier for hopping is the highest saddle on the lowest route that was found from the adatom's lowest site to a copy of it, less that site's energy. A structure counts as rearranged, and not as a site, if an atom of the slab has left its place, or if the adatom lies over 2 Å below where it would touch the slab from above (by covalent radii).", "energies_eV": {"barrier for hopping, in the easiest direction": {"r²SCAN+rVV10": 0.837, "PBEsol": 0.828, "RPBE": 0.884}, "adsorption energy": {"r²SCAN+rVV10": -6.851, "PBEsol": -7.703, "RPBE": -6.356}}, "agreement_between_methods": ["The barrier for hopping spans 0.056 eV among these 3 methods, or 7% of their mean size.", "The adsorption energy spans 1.347 eV among these 3 methods, or 19% of their mean size.", "They agree on the sign of each energy that more than one of them gives."], "rates_per_second": {"about": "At 25, 100, 250 and 400 °C, for crossing one copy of that saddle from the site that its barrier counts from, by transition-state theory with no tunnelling or recrossing. Every method takes r²SCAN+rVV10's prefactors, which treat the adatom alone, on a held slab, as a quantum harmonic oscillator. The prefactors haven't been checked against measurements, and an error of 0.1 eV in a barrier changes a rate 49-fold at 25 °C and 5.6-fold at 400 °C.", "hopping, in the easiest direction": {"prefactor": "2.6e12, 2.6e12, 2.5e12, 2.5e12 (from vibrations of 3.0, 3.0 and 5.9 THz at the site, and 3.9 and 5.4 THz across the saddle)", "r²SCAN+rVV10": "1.8e-2, 1.3e1, 2.2e4, 1.4e6", "PBEsol": "2.6e-2, 1.7e1, 2.7e4, 1.6e6", "RPBE": "2.9e-3, 2.9e0, 7.8e3, 6.1e5", "fastest_over_slowest": "8.8, 5.7, 3.5, 2.6"}}, "routes_in_r²SCAN+rVV10": {"barrier for hopping, in the easiest direction": "Routes of this height span the whole plane. On the corrected potential one of them has 4 moves, of 1.6, 1.5, 1.6 and 1.6 Å, and advances by (2.7, -4.7) Å."}, "sites_and_saddles_in_r²SCAN+rVV10": {"lowest site": {"place": "an hcp hollow (above an atom of the second layer)", "nearest_neighbours_A": "3 Ru at 2.33", "height_over_the_clean_slab's_outermost_atom_A": 1.68, "most_displaced_atom_of_the_slab": "Ru, by 0.14 Å", "adatom's_Bader_charge_e": 0.5, "adatom's_Hirshfeld_moment_muB": 0.0, "change_in_the_work_function_eV": -0.57, "atoms_around_the_adatom_A": "W 0.00 0.00 0.00; Ru 1.46 -0.84 -1.60; Ru 0.00 1.69 -1.60; Ru -1.46 -0.84 -1.60; Ni 0.00 -3.14 -1.67; Ni 2.72 1.57 -1.67; Ni -2.72 1.57 -1.67; Ru 0.00 0.00 -3.75"}, "saddle of the hop": {"energy_over_the_lowest_site_eV": 0.837, "place": "0.2 Å from a bridge", "nearest_neighbours_A": "1 Ru at 2.22, 1 Ni at 2.24, 1 Ru at 2.48", "height_over_the_clean_slab's_outermost_atom_A": 1.54, "most_displaced_atom_of_the_slab": "Ru, by 0.30 Å", "adatom's_Bader_charge_e": 0.51, "adatom's_Hirshfeld_moment_muB": 0.0, "change_in_the_work_function_eV": -0.5, "adatom's_rough_share_of_the_motion_along_the_path": 0.82, "atoms_around_the_adatom_A": "W 0.00 0.00 0.00; Ru -0.99 1.34 -1.47; Ni 0.62 -1.47 -1.58; Ru 1.80 0.98 -1.39; Ru -2.13 -1.25 -1.46; Ru -0.84 -0.48 -3.58; Ru 3.24 -1.27 -1.54; Ru 0.49 3.48 -1.53; Ru -0.83 -3.62 -1.55; Ru -3.56 1.10 -1.54; Ru 1.82 -0.47 -3.61; Ru 0.50 1.85 -3.61"}}, "clean_surface": {"work_function_eV": {"r²SCAN+rVV10": 5.01, "PBEsol": 5.07, "RPBE": 4.73}, "top_layer's_d_band_centre_from_the_Fermi_level_eV": {"r²SCAN+rVV10": {"Ni": -1.58, "Ru": -1.55}}}, "free_atom": {"moment_muB": {"r²SCAN+rVV10": 6.0, "PBEsol": 6.0, "RPBE": 6.0}, "note": "Each is that method's lowest state, while the real atom has 4 unpaired electrons (by ASE's table)."}, "run_times": ["r²SCAN+rVV10 relaxation of a bulk metal in the DFT code (2 atoms): 12 s on 8 vCPUs (AMD EPYC).", "r²SCAN+rVV10 relaxation of a clean slab (64 atoms): 977 s on 16 vCPUs (AMD EPYC).", "search for sites and paths on the learned potential PET-OMat-S v1.0.0 (65 atoms): 238 s on 8 vCPUs (AMD EPYC).", "r²SCAN+rVV10 single points that steer the search in the DFT code, 4 runs (65 atoms): 337 to 764 s each on 16 vCPUs (AMD EPYC, Intel Xeon).", "search for sites and paths on the learned potential PET-OMAD-S v1.0.0, corrected to the DFT points so far, 2 runs (65 atoms): 131 to 225 s each on 8 vCPUs (AMD EPYC).", "r²SCAN+rVV10 points that settle a minimum, and its search for lower states, in the DFT code (65 atoms): 1,232 s on 16 vCPUs (Intel Xeon).", "r²SCAN+rVV10 points that settle a saddle, and its search for lower states, in the DFT code, 2 runs (65 atoms): 1,279 to 1,745 s each on 16 vCPUs (AMD EPYC, Intel Xeon).", "r²SCAN+rVV10 single point of a clean slab, with the search for lower states, in the DFT code (64 atoms): 1,201 s on 16 vCPUs (AMD EPYC).", "r²SCAN+rVV10 states of a free atom in the DFT code (1 atoms): 32 s on 8 vCPUs (AMD EPYC).", "r²SCAN+rVV10 single points for the adatom's vibrations in the DFT code, 2 runs (65 atoms): 236 to 647 s each on 16 vCPUs (AMD EPYC, Intel Xeon).", "PBEsol relaxation of a bulk metal in the DFT code (2 atoms): 8 s on 8 vCPUs (AMD EPYC).", "PBEsol relaxation of a clean slab, 2 runs (64 atoms): 35 to 340 s each on 16 vCPUs (AMD EPYC).", "PBEsol single point of a clean slab, with the search for lower states, in the DFT code (64 atoms): 303 s on 16 vCPUs (AMD EPYC).", "PBEsol states of a free atom in the DFT code (1 atoms): 13 s on 8 vCPUs (AMD EPYC).", "PBEsol points that settle a minimum, and its search for lower states, in the DFT code (65 atoms): 230 s on 16 vCPUs (AMD EPYC).", "PBEsol points that settle a saddle, and its search for lower states, in the DFT code, 2 runs (65 atoms): 274 to 782 s each on 16 vCPUs (AMD EPYC, Intel Xeon).", "RPBE relaxation of a bulk metal in the DFT code (2 atoms): 8 s on 8 vCPUs (AMD EPYC).", "RPBE relaxation of a clean slab, 2 runs (64 atoms): 28 to 346 s each on 16 vCPUs (AMD EPYC).", "RPBE single point of a clean slab, with the search for lower states, in the DFT code (64 atoms): 309 s on 16 vCPUs (Intel Xeon).", "RPBE states of a free atom in the DFT code (1 atoms): 13 s on 8 vCPUs (AMD EPYC).", "RPBE points that settle a minimum, and its search for lower states, in the DFT code (65 atoms): 341 s on 16 vCPUs (AMD EPYC).", "RPBE points that settle a saddle, and its search for lower states, in the DFT code, 2 runs (65 atoms): 319 to 327 s each on 16 vCPUs (AMD EPYC)."]}